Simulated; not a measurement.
{"formula": "RbZn4(BO3)3", "space_group": "P2/c", "property": "point defect", "of": {"defect": "Al on Zn's site", "site": ["Zn", "4g", 0.209, 0.3348, 0.5609]}, "method": {"name": "DD-RSH-CAM supercell at one k-point, with the atoms held where r²SCAN left them after a search in PBEsol, and corrected for its size", "program": "VASP 6.6.1, with our DFT code for the band gap and the permittivities, and pydefect 0.10.1 for the correction", "known_error": "Seventeen donors' levels were 0.19 eV from measured ones on average, but the six deeper than 0.1 eV were 0.4 off and the worst 1.7."}, "notes": ["Charges from +1 to −1 were calculated, in a supercell of 68 atoms whose images lie 8.5 Å apart. There, at one mean-value k-point, away from Γ, VASP relaxed twelve defect structures with PBEsol, and then, with r²SCAN, the best at each charge that the defect held. A relaxation stops, often at its first step in the second functional, once it is predicted to gain under 4 meV more in the first or 8 meV in the second, and that gain is counted. One that runs out of steps may have up to 50 meV left. The size correction (after Kumagai and Oba) uses a static permittivity of 6.7 to 8.2 by axis. Of two sites it is on the one that is lowest at a charge of +1, by 0.26 eV in PBEsol. Its other charges were started only there, and on another site its levels may differ.", "Only the nearest neighbours are listed, so longer bonds may be left out.", "In our tests on nine oxides of Zn, Cd or main-group metals, DD-RSH-CAM's gap was always wider than the measured one, by 0.7 eV on average. So this gap may be too wide, and levels may lie nearer one edge or both than is given.", "The remaining notes are on the crystal's structure and ground state.", "The gap in r²SCAN is typically 20 to 30% too narrow, by our tests."], "caution": "Some of these results are doubtful; see the notes after them.", "values": {"host_band_gap_eV": 7.3, "stable_charges": null, "transition_levels": [{"charges": "+1/-1", "above_valence_band_eV": null, "below_conduction_band_eV": null}]}, "structure": {"cell": {"a": 6.854, "b": 5, "c": 12.696, "beta": 92.46}, "sites": [["Rb", "2e", 0, 0.2289, 0.25], ["Zn", "4g", 0.209, 0.3348, 0.5609], ["Zn", "4g", 0.487, 0.1494, 0.1246], ["B", "2f", 0.5, 0.6538, 0.25], ["B", "4g", 0.1897, 0.1531, 0.9535], ["O", "2f", 0.5, 0.3773, 0.25], ["O", "4g", 0.0436, 0.2525, 0.8914], ["O", "4g", 0.2628, 0.1057, 0.4381], ["O", "4g", 0.2737, 0.2956, 0.0378], ["O", "4g", 0.4065, 0.2087, 0.669]], "relaxed_in": "r²SCAN", "starting_structure": "a measured one from the Crystallography Open Database"}, "ground_state": {"method": "r²SCAN", "program": "our DFT code", "energy_above_hull_meV_per_atom": 4, "magnetic_order": "none"}, "notes_on_the_results": {"notes": ["VASP then ran DD-RSH-CAM on two of the defect's structures and on the perfect cell, with the atoms held. Those are the states that were stable in r²SCAN or might become so, and the hybrid hasn't tested any other charge. The valence-band top is the perfect cell's highest level, moved by r²SCAN's step from its k-point to the true top, and the gap of 7.3 eV is DD-RSH-CAM's by our DFT code. DD-RSH-CAM's share of exact exchange falls from 100% at short range to 36% at long range, which is the inverse of the crystal's electronic permittivity, and is half way between at 0.3 Å.", "The study in r²SCAN has these doubts. At a charge of −1, but for the move of the conduction-band bottom to HSE06's, electrons are bound hardly more deeply than in the perfect crystal, if at all, and may lie on the host. So that charge isn't counted. Whether a charge more negative than 0 is stable isn't known, since that turns on an energy that this method can't give. The hybrid ran only on its structures, so a level beside a charge of −1 isn't settled here either.", "As the Fermi level rises through the gap, the defect's charge seems to go from +1 to −1. (+1/−1) isn't settled: at a charge of 0, the search for a trapped electron found only one that has at most a quarter of its orbital on any one atom, and whose depth this method can't give. Such a carrier can still be a small polaron that one atom shares with its neighbours. By r²SCAN or r²SCAN+rVV10, with the self-interaction taken out, most that we examined had over two thirds of their orbital on seven atoms. Whatever that state's energy, the charges +1 and −1 cross 6.72 eV above the valence-band top and 0.58 eV below the conduction-band bottom, so the donor level is at least that deep. The charge of −1 may not be stable at all, since the state at a charge of 0 may lie lower.", "Counting from the valence-band top, the study from r²SCAN's energies, in HSE06's gap of 4.8 eV, has (+1/−1) unsettled at 4.58 eV. Not all of that study's levels are settled.", "At a charge of +1, it has 4 O at 1.72 to 1.78 Å, where Zn had 4 O at 1.90 to 1.99 Å. At a charge of −1, it has 4 O at 1.74 to 1.81 Å, where Zn had 4 O at 1.90 to 1.99 Å, and one O atom has moved 1.5 Å towards the defect's site.", "At a charge of −1 the extra electrons spread widely from each of the search's usual starting structures that settled in PBEsol, whose conduction band lies too low. So four distorted starting structures were relaxed again at a k-point where that band lies 0.86 eV higher. The lowest structure that kept those electrons localised was relaxed in r²SCAN at the usual k-point, and kept them there too."]}, "run_times": {"this_property": ["Our DFT code, r²SCAN DFPT permittivity and Born charges with their ground state (34 atoms, 24 k-points, further k-points of its own for the field's response): 67 s on 16 vCPUs (Intel Xeon).", "Our DFT code, RPA@r²SCAN dielectric matrix at one q-point with its ground state (34 atoms, 2 k-points, 1,813 empty bands, 150 eV screening cutoff): 2.0 min on 16 vCPUs (Intel Xeon).", "Our DFT code, DD-RSH-CAM single point (34 atoms, 18 k-points): 2.5 min on 16 vCPUs (Intel Xeon).", "Our DFT code, DD-RSH-CAM's screened stand-in single point with band energies (34 atoms, 18 k-points, bands at 1 k-point): 3.0 min on 16 vCPUs (Intel Xeon).", "Our DFT code, r²SCAN single point (34 atoms, 24 k-points): 45 s on 4 vCPUs (Intel Xeon).", "Our DFT code, HSE06 single point with band energies (34 atoms, 18 k-points, bands at 1 k-point): 2.6 min on 16 vCPUs (Intel Xeon).", "Our DFT code, r²SCAN single point with band energies (34 atoms, 50 k-points, bands at 4 k-points): 18 s on 16 vCPUs (Intel Xeon).", "Our DFT code, r²SCAN DFPT Γ-point phonons, permittivity and Born charges with their ground state (34 atoms, 24 k-points, further k-points of its own for the field's response): 3.3 min on 16 vCPUs (Intel Xeon).", "pydefect, finite-size charge corrections, 21 runs: 2 to 4 s each on 4 vCPUs (AMD EPYC), summing to 57 s.", "Its runs, timed or not, include those on the perfect crystal, and the semilocal search for the defect's structures."]}}